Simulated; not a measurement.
{"formula": "Rb2LiYbCl6", "space_group": "Fm-3m", "property": "altermagnetism and spin splitting", "method": {"name": "r²SCAN+rVV10", "program": "dft", "known_error": "Its classing of a given order agreed with a second analysis for all 137 antiferromagnets in our tests, so it is as sure as the calculated order and structure."}, "notes": ["These values belong to the calculated collinear order, which may well not be the real one, and another order would have others.", "The values leave out spin–orbit coupling.", "The remaining notes are on the crystal's structure and ground state.", "r²SCAN binds trivalent Yb too weakly, by about 0.6 eV for each Yb atom beyond its usual error, and divalent YbCl₂ by 0.4, in our tests against measurement. It also puts Yb's filled 4f levels too high, which narrows the gap of a compound of divalent Yb or closes it.", "Beside the open 4f shell of trivalent Ce, Eu or Yb, the gap in r²SCAN+rVV10 usually opens at the 4f levels, and was 4 to 8 times too narrow in our tests on five oxides.", "r²SCAN+rVV10 can choose the wrong magnetic order, or give one to a crystal that really has none."], "caution": "The crystal's structure or ground state is in some doubt; see the notes after the results.", "structure": {"cell": {"a": 10.176}, "sites": [["Rb", "8c", 0.25, 0.25, 0.25], ["Li", "4a", 0, 0, 0], ["Yb", "4b", 0.5, 0.5, 0.5], ["Cl", "24e", 0.2474, 0, 0]], "relaxed_in": "r²SCAN+rVV10", "starting_structure": "a calculated one from the Alexandria database"}, "values": {"is_altermagnet": false, "largest_spin_moment_within_a_sphere_μB": 0.89}, "ground_state": {"method": "r²SCAN+rVV10", "program": "dft", "energy_above_hull_meV_per_atom": 0, "magnetic_order": "antiferromagnetic", "kind_of_order_is_decided_in_this_method": false}, "notes_on_the_results": {"notes": ["In the calculated order, spins are opposed in 2/3 of the Yb–Yb pairs at 7.20 Å and in none at 10.18 Å. The real crystal's pattern can be another.", "It isn't an altermagnet, since a translation takes one spin's atoms to the other's, which makes the two spins' bands the same at every k-point. None of the orders that were searched is one.", "The remaining notes are on the crystal's structure and ground state.", "The magnetic order is undecided, since the lowest states are too close to rank with confidence.", "A distortion to a lower symmetry strains the crystal by up to 0.6%, which is averaged out in the structure that is given."]}}